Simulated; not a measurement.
{"fragment": "BH2Cl", "formula": "BH2Cl", "face": "Mo(321)", "about": "Part of a network of reactions for the thermal atomic layer deposition of Mo on itself. The slab was cut from the crystal at rev-vdW-DF2's lattice (a = 3.149 Å), and is 8.2 Å thick, with its lowest 45% of atoms held. It has narrow (110) terraces, between close-packed steps. In rev-vdW-DF2's tests of this slab with Cl, CO and an adatom, a finer k-mesh than the energies' moved an energy of adsorption by up to 0.02 eV (0.9%), a wider cell (where the site was the same) by 0.010 eV (0.5%), and more held layers by 0.007 eV (0.4%), where the percentages are of those energies' mean size.", "method": "Plane-wave PAW DFT. rev-vdW-DF2 made the structures and vibrations, from starts that learned potentials proposed, and r²SCAN+rVV10, optB88-vdW and RPBE are single points on those structures. optB88-vdW is close kin to rev-vdW-DF2, so their agreement shows little, and RPBE has no dispersion, so it binds large fragments too weakly. A star marks what is adsorbed. Each fragment is alone in its cell on a clean face, where a film that grows is crowded and rough. Energies are electronic, with no zero-point energy unless they say so. The slab is Mo66, with its lowest 30 atoms held, in a cell of 1.11 nm² by 25 Å, with a dipole correction. Its k-mesh is 2×2 shifted for structures and 3×3 for energies, which are extrapolated from a Gaussian smearing of 0.2 eV. Each energy had a search for lower electronic states. rev-vdW-DF2's also tested for a magnet, and the other methods have spin only where it found one. Free molecules and solids were relaxed in rev-vdW-DF2 too, in cells and meshes of their own, and each method has one cutoff for them and the slab. Atoms count as bonded within 1.22 times the sum of their covalent radii plus 0.1 Å, and hollows of different stacking aren't told apart. Wavenumbers are with the slab held still, so by the reduced mass the stretch of a bond to one of its atoms is too low, by up to about half where that atom is much the lighter.", "search": "The learned potential PET-MAD relaxed 40 starts, which were made by docking it at random sites. It then tried 16 changes to the lowest. Another learned potential relaxed 96 more starts. DFT relaxed 5 of the proposed structures.", "known_errors": ["Against 9 binding energies of H, O and small molecules on Ru, Rh and Ir, derived from measurements, the mean absolute error was 0.33 eV (29% of the mean size) in rev-vdW-DF2, 0.49 (43%) in r²SCAN+rVV10, 0.33 (29%) in optB88-vdW and 0.29 (25%) in RPBE. In rev-vdW-DF2, all of them were too strong. RPBE's error is mostly that of NH₃ and two alkanes, which it binds too weakly or not at all. In rev-vdW-DF2, 7 differences between them of over 0.2 eV (0.61 on average) were 25% off, and 100% had the right sign. So rev-vdW-DF2 missed our pass mark (0.2 eV and 25%, with differences under 50% off and 85% right in sign). Trends between faces are barely tested. No measured case had a halogen, a precursor or a large ligand, or was on Mo or a compound.", "A random 75 early fragments were searched again, about three times as hard and from another seed. In rev-vdW-DF2 that found a state over 0.1 eV lower (3% of a mean formation energy) in 6 of them, by at most 0.8 eV. The larger ones among them had had about 50 to 65 starts on PET-MAD, where later ones have 112."], "first_starts_that_became_something_else_on_PET-MAD": {"BH2* + Cl*": 9, "BH* + Cl* + H*": 2}, "adsorption_energy_eV": {"reaction": "BH2Cl(g) → BH2Cl*", "rev-vdW-DF2": -2.67, "r²SCAN+rVV10": -2.96, "optB88-vdW": -2.54, "RPBE": -2.0, "range": "0.96 eV, 38% of their mean size (0.42 eV without RPBE)", "signs": "agree"}, "formation_energy_eV": {"reaction": "BH3(g) + HCl(g) → BH2Cl* + H2(g)", "rev-vdW-DF2": -3.62, "r²SCAN+rVV10": -3.91, "optB88-vdW": -3.49, "RPBE": -2.88, "range": "1.03 eV, 30% of their mean size (0.42 eV without RPBE)", "signs": "agree"}, "desorption": {"about": "Whole, by detailed balance with an ideal gas, assuming that every collision sticks with no barrier, on 15 sites a nm². It may react sooner. The adsorbate's atoms vibrate harmonically on a rigid slab, with imaginary modes and those under 50 cm⁻¹ raised to that, which understates the entropy of what is loosely bound.", "°C": [200, 300, 400], "rev-vdW-DF2_zero_point_change_on_adsorbing_eV": 0.03, "free_energy_of_adsorption_at_10_Pa_eV": {"rev-vdW-DF2": [-1.4, -1.13, -0.88], "r²SCAN+rVV10": [-1.69, -1.43, -1.17], "optB88-vdW": [-1.26, -1.0, -0.74], "RPBE": [-0.73, -0.47, -0.21]}, "log10_rate_constant_per_s": {"rev-vdW-DF2": [-10.8, -5.9, -2.6], "r²SCAN+rVV10": [-13.9, -8.5, -4.8], "optB88-vdW": [-9.4, -4.8, -1.6], "RPBE": [-3.7, -0.1, 2.4], "range": [10.2, 8.4, 7.2], "range_without_RPBE": [4.5, 3.7, 3.2]}}, "in_rev-vdW-DF2": {"bonded": "B to 3 Mo; H to 1 Mo (×2); Cl to 1 Mo", "bonds_to_the_slab_Å": {"B1–Mo(s)": [2.29, 2.32, 2.45], "H2–Mo(s)": [2.02], "H3–Mo(s)": [1.99], "Cl4–Mo(s)": [2.53]}, "own_bonds_Å": {"B1–H2": 1.27, "B1–H3": 1.27, "B1–Cl4": 1.9}, "bader_charge_e": -0.78, "bader_charges_e": {"B1": 0.92, "H2": -0.54, "H3": -0.53, "Cl4": -0.63}, "work_function_eV": {"clean": 4.45, "with_it": 4.48}, "d_band_centre_of_the_bonded_atoms_when_clean_eV": -0.17, "largest_move_of_a_slab_atom_Å": 0.16, "wavenumbers_cm-1": "76 129 211 346 404 567 616 884 1020 1180 1970 2056", "poses_and_their_eV_above_it_on_the_structures_mesh": [["B to 3 Mo; H to 1 Mo (×2); Cl to 1 Mo", 0.0], ["B to 3 Mo; H to 1 Mo (×2); Cl to 2 Mo", 0.01]], "structure_Å": "B1 0.00 0.00 1.35; H2 -0.95 -0.84 1.31; H3 -0.38 1.12 1.82; Cl4 1.41 -0.62 2.46; Mo(s) -0.89 -0.63 -0.70; Mo(s) 0.03 1.88 0.04; Mo(s) 2.09 -0.15 0.07"}, "doubts": ["Some of these results are doubtful; see the notes after them."], "notes_on_the_results": {"doubts": ["In DFT 2 of its 5 starts didn't stay whole, and the lowest of those became BH2* + Cl*, so this minimum may be a high and short-lived one, whose energy is no guide to how strongly the face binds it."]}, "run_times": ["a search for a fragment's poses with the learned potential PET-MAD (70 atoms): 137 s on 16 vCPUs (AMD EPYC).", "relaxations with a learned potential, and not DFT (70 atoms): 16 s on one shared H100.", "rev-vdW-DF2 relaxation of a slab, 6 runs (66 to 70 atoms): 29 to 530 s each on 16 vCPUs (AMD EPYC, Intel Xeon).", "rev-vdW-DF2 single point on a slab, with a search for lower electronic states, 3 runs (66 to 70 atoms): 16 to 366 s each on 16 vCPUs (AMD EPYC).", "r²SCAN+rVV10 single point on a slab, with a search for lower electronic states, 2 runs (66 to 70 atoms): 117 to 643 s each on 16 vCPUs (AMD EPYC, Intel Xeon).", "optB88-vdW single point on a slab, with a search for lower electronic states, 2 runs (66 to 70 atoms): 36 to 84 s each on 16 vCPUs (AMD EPYC, Intel Xeon).", "RPBE single point on a slab, with a search for lower electronic states, 2 runs (66 to 70 atoms): 34 to 67 s each on 16 vCPUs (AMD EPYC).", "rev-vdW-DF2 force constants of an adsorbate by finite differences in the DFT code (70 atoms): 361 s on 16 vCPUs (AMD EPYC)."]}